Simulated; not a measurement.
{"formula": "VP3O9", "space_group": "P2_12_12_1", "property": "orbital make-up of the electronic states", "method": {"name": "r²SCAN+U (U = 1 eV on V), with Löwdin's projections of the states", "program": "our DFT code", "known_error": "In our tests on eleven compounds of Cr to Ni, VASP's U, which acts on other orbitals than our DFT code's, gave the d states 1 to 9 points more of the valence edge, in one made the lowest empty state another band's, and moved the d states' centre up by up to 0.4 eV and the anion's p down by up to 0.6 in the five where those were compared, while another choice of orbitals often changes a share by 10 to 60% of itself."}, "notes": ["Our DFT code projects the states on free atoms' orbitals, made orthogonal by Löwdin's method, and our own script averages over energy, so counts and shares are approximate.", "A shell's centre is the mean energy of the middle 80% of its filled states, over all its element's atoms, and its marks are the means around their 10% and 90% points. Its count includes its share of the bonds, so a formally empty shell has one too.", "Energies are from the valence-band top, and states are counted down to −12 eV. A shell may have gaps between its marks, so its centre is a mean and needn't be a level. Weight in a distant band can pull a mark far out, and the centre too.", "The U lowers the filled states of the shell that it acts on and raises the empty ones, so these figures depend on its size.", "The shares of the highest filled and the lowest empty state are means over any states that are degenerate with them. Those within 0.3 eV can differ, since a flatter band nearby can outweigh that state.", "The rest of the states lies in shells that aren't named, such as most elements' outer s, or in no orbital, as between the atoms. Most metals' empty p shells aren't projected on, so their neighbours' counts and shares take in part of that weight.", "The remaining notes are on the crystal's structure and ground state.", "In our tests on oxides, the gap in r²SCAN with a U missed measured ones by 0.5 eV on average, and was about as often too wide as too narrow.", "r²SCAN+U can choose the wrong magnetic order, or give one to a crystal that really has none."], "caution": "Some of these results are doubtful; see the notes after them.", "structure": {"cell": {"a": 8.414, "b": 8.397, "c": 9.086}, "sites": [["V", "4a", 0.154, 0.125, 0.1106], ["P", "4a", 0.0226, 0.3178, 0.8285], ["P", "4a", 0.1891, 0.468, 0.301], ["P", "4a", 0.1984, 0.8166, 0.9173], ["O", "4a", 0.0398, 0.7647, 0.8295], ["O", "4a", 0.0752, 0.5953, 0.3433], ["O", "4a", 0.1077, 0.1826, 0.9003], ["O", "4a", 0.1124, 0.8878, 0.586], ["O", "4a", 0.1416, 0.4522, 0.7778], ["O", "4a", 0.1538, 0.8841, 0.0623], ["O", "4a", 0.159, 0.366, 0.1693], ["O", "4a", 0.1973, 0.0841, 0.3208], ["O", "4a", 0.2228, 0.3551, 0.4413]], "relaxed_in": "r²SCAN+U (U = 1 eV on V)", "starting_structure": "a calculated one from the Alexandria database"}, "values": {"filled_shells": {"V 3d": {"electrons_per_atom": 3.0, "centre_eV": -2.1, "lower_mark_eV": -6.8, "upper_mark_eV": -0.1}, "P 3p": {"electrons_per_atom": 1.0, "centre_eV": -7.11, "lower_mark_eV": -10.6, "upper_mark_eV": -3.5}, "O 2p": {"electrons_per_atom": 4.9, "centre_eV": -4.6, "lower_mark_eV": -8.2, "upper_mark_eV": -2.4}}, "shares_within_0.3_eV_of_the_valence_band_top_percent": {"V 3d": 78, "O 2p": 19, "P 3p": 1, "the rest": 2}, "shares_within_0.3_eV_of_the_conduction_band_bottom_percent": {"V 3d": 86, "O 2p": 11, "P 3p": 2, "the rest": 2}, "shares_of_the_highest_filled_state_percent": {"V 3d": 74, "O 2p": 23, "P 3p": 1, "the rest": 2}, "shares_of_the_lowest_empty_state_percent": {"V 3d": 88, "O 2p": 8, "P 3p": 2, "the rest": 2}, "other_spins_edge_below_the_valence_band_top_eV": 2.02, "other_spins_edge_above_the_conduction_band_bottom_eV": 1.28, "top_and_bottom_have_opposite_spins": false}, "ground_state": {"method": "r²SCAN+U", "program": "our DFT code", "energy_above_hull_meV_per_atom": 22, "magnetic_order": "ferromagnetic", "kind_of_order_is_decided_in_this_method": false}, "notes_on_the_results": {"notes": ["What a shell has below the lowest energy that is counted, as in the 2s bands of N, O and F, is left out, so its count can be short. That limit may run through a band here, so the marks and centres of P 3p may depend on it.", "The remaining notes are on the crystal's structure and ground state.", "The crystal lies 22 meV per atom above another structure of this formula, a measured one (COD 1530419) in space group Cc.", "The magnetic order is undecided, since the lowest states are too close to rank with confidence.", "The gap depends on the order: in r²SCAN+U and on the same k-points, another state, with opposed spins and no net moment, has a gap that is 0.06 eV wider.", "The electrons with a U may settle in several states, and this is the lowest that a search found in this cell."]}, "run_times": {"this_property": ["Our DFT code, r²SCAN+U single point with density of states (52 atoms, 3×3×3 k-mesh, 294-point k-mesh for the density of states, spin-polarised): 15 min on 16 vCPUs (Intel Xeon)."]}}